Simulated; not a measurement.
{"step": "TaCl3* → TaCl2* + Cl*", "face": "ε-TaN(10-11)", "about": "Part of a network of reactions for the thermal atomic layer deposition of TaN on itself. The slab was cut from the crystal at rev-vdW-DF2's lattice (a = 5.210, c = 2.913 Å), and is 9.2 Å thick, with its lowest 58% of atoms held and N outermost. In rev-vdW-DF2 it had the lowest surface energy of 12 endings with the film's own formula, of 4 low-index faces that aren't polar, each in its smallest cell. In rev-vdW-DF2's tests of this slab with Cl, CO and an adatom, a finer k-mesh than the energies' moved an energy of adsorption by up to 0.02 eV (0.7%), a wider cell (where the site was the same) by 0.006 eV (0.3%), and more held layers by 0.03 eV (1.1%), where the percentages are of those energies' mean size. Vibrations are taken on a rigid slab, so by the reduced mass the stretch of a bond to one of its N, other than H's, can be a quarter or more too low. The film is taken to be this form of the crystal, though it may grow in another, or be amorphous.", "method": "Plane-wave PAW DFT in our DFT code. rev-vdW-DF2 made the structures and vibrations, from starts that learned potentials proposed, and r²SCAN+rVV10, optB88-vdW and RPBE are single points on those structures. optB88-vdW is close kin to rev-vdW-DF2, so their agreement shows little, and RPBE has no dispersion, so it binds large fragments too weakly. A star marks what is adsorbed. Each fragment is alone in its cell on a clean face, where a film that grows is crowded and rough. Energies are electronic, with no zero-point energy unless they say so. The slab is Ta48N48, with its lowest 56 atoms held, in a cell of 1.12 nm² by 25 Å, with a dipole correction. Its k-mesh is 2×2 shifted for structures and 3×3 shifted for energies, which are extrapolated from a Gaussian smearing of 0.2 eV. Each energy had a search for lower electronic states. rev-vdW-DF2's also tested for a magnet, and the other methods have spin only where it found one. Wavenumbers are with the slab held still, so by the reduced mass the stretch of a bond to one of its atoms is too low, by up to about half where that atom is much the lighter. Reactants and products are each at their lowest found, and apart, from runs that aren't among those timed here. Free molecules and solids were relaxed in rev-vdW-DF2 too, in cells and meshes of their own, and each method has one cutoff for them and the slab. Atoms count as bonded within 1.22 times the sum of their covalent radii plus 0.1 Å, and hollows of different stacking aren't told apart.", "search": "The learned potential PET-MAD began 18 scans and 40 guesses with the bonds half made, and refined the lowest, which it also tried at 24 other places. Another learned potential climbed from 32 copies of the lowest tops. DFT tried 1 of the lowest paths, and a lower one may exist. Moves between sites and conformers are taken to be faster than the step. One calculator jumped between all these structures, which is the likely cause of any warning on its trajectory's energy.", "known_errors": ["Against 15 barriers of small molecules on Ru, Rh, Ir and NiAl, derived from measurements (three are those of functionals that match molecular beams, one of them RPBE), the mean absolute error was 0.41 eV (46% of the mean size) in rev-vdW-DF2, 0.50 (55%) in r²SCAN+rVV10, 0.35 (39%) in optB88-vdW and 0.16 (18%) in RPBE. On average rev-vdW-DF2 put the 7 from the gas 0.56 eV (77%) too low, the 5 splittings on the surface 0.29 eV (31%) too low and the 3 recombinations 0.28 eV (22%) too high. In rev-vdW-DF2, 29 differences between them of over 0.2 eV (0.87 on average) were 58% off, and 86% had the right sign. So rev-vdW-DF2 missed our pass mark (0.2 eV and 25%, with differences under 50% off and 85% right in sign). RPBE met it. Trends between faces are barely tested. No measured case had a halogen, a precursor or a large ligand, or was on Mo or a silicide.", "In all 26 whole reactions that were checked against tabulated enthalpies (of metal halides, carbonyls and RuO₄), all four methods put the way from the gaseous precursor to the film too far uphill, by a mean 1.6 to 1.9 eV a molecule (47% to 57% of the mean size). Their spread doesn't show this error, and how it's shared among the steps is unknown.", "A random 162 steps were searched again on PET-MAD alone, about three times as hard and from another seed. In rev-vdW-DF2 its top was over 0.1 eV lower (about 14% of a typical barrier) in 24, and that much higher in 11. Only 10 of the lower ones were converged saddles that lead to the products, and those were at most 0.5 eV lower.", "As a test of the program alone, VASP made r²SCAN+rVV10 single points on the same structures for 1099 steps of smaller fragments without spin. Its barriers differed from our DFT code's by a mean 0.004 eV (0.6% of their mean size), and by at most 0.03."], "outcome": "The top is a saddle that was converged on DFT's forces, with a negative curvature along its mode. DFT relaxations from its two sides gave the structures before and after it. Those could stop at 0.05 eV/Å, so either may be a shelf and no true minimum.", "top_above_the_reactants_eV": {"rev-vdW-DF2": 0.24, "r²SCAN+rVV10": 0.28, "optB88-vdW": 0.28, "RPBE": 0.29, "range": "0.05 eV, 18% of their mean size (0.04 eV without RPBE)"}, "top_above_the_free_molecule_eV": {"rev-vdW-DF2": -5.44, "r²SCAN+rVV10": -5.6, "optB88-vdW": -5.42, "RPBE": -3.88, "range": "1.72 eV, 34% of their mean size (0.18 eV without RPBE)", "signs": "agree"}, "reaction_energy_eV": {"rev-vdW-DF2": -0.51, "r²SCAN+rVV10": -0.54, "optB88-vdW": -0.47, "RPBE": -0.56, "range": "0.09 eV, 17% of their mean size (0.07 eV without RPBE)", "signs": "agree"}, "rates": {"about": "By transition-state theory, at kT/h over the highest in free energy of the top and the two sides, with no tunnelling, diffusion or count of equivalent paths. Where two fragments meet, a constant is per site, and is to be multiplied by both coverages. The adsorbate's atoms vibrate harmonically on a rigid slab, with imaginary modes and those under 50 cm⁻¹ raised to that, which understates the entropy of what is loosely bound.", "°C": [200, 300, 400], "forward": {"rev-vdW-DF2_zero_point_change_to_the_top_eV": -0.01, "rev-vdW-DF2_prefactor_over_the_top_at_300_°C_per_s": "2.5e+12", "log10_rate_constant_per_s": {"rev-vdW-DF2": [9.9, 10.3, 10.6], "r²SCAN+rVV10": [9.5, 10.0, 10.3], "optB88-vdW": [9.4, 10.0, 10.3], "RPBE": [9.3, 9.9, 10.3], "range": [0.6, 0.4, 0.3], "range_without_RPBE": [0.5, 0.3, 0.3]}}, "backward": {"rev-vdW-DF2_zero_point_change_to_the_top_eV": -0.01, "rev-vdW-DF2_prefactor_over_the_top_at_300_°C_per_s": "2.7e+12", "log10_rate_constant_per_s": {"rev-vdW-DF2": [4.4, 5.8, 6.8], "r²SCAN+rVV10": [3.8, 5.3, 6.4], "optB88-vdW": [4.5, 5.9, 6.9], "RPBE": [3.4, 5.0, 6.1], "range": [1.1, 0.9, 0.8], "range_without_RPBE": [0.7, 0.6, 0.5]}}, "from_the_gas": {"about": "Of an ideal gas that is trapped at every collision, and then either leaves or takes this step, on 15 sites a nm².", "collisions_per_site_and_s_at_10_Pa": [4800.0, 4300.0, 4000.0], "log10_chance_per_collision": {"rev-vdW-DF2": [0.0, 0.0, 0.0], "r²SCAN+rVV10": [0.0, 0.0, 0.0], "optB88-vdW": [0.0, 0.0, 0.0], "RPBE": [0.0, 0.0, 0.0], "range": [0.0, 0.0, 0.0], "range_without_RPBE": [0.0, 0.0, 0.0]}}}, "in_rev-vdW-DF2": {"apart": {"TaCl3*": "Ta to 1 N and 3 Ta; Cl to 1 Ta (×2)", "TaCl2*": "Ta to 2 N and 4 Ta; Cl to 1 Ta", "Cl*": "Cl to 2 Ta"}, "along_the_path": {"before": {"eV_against_the_top_on_the_structures_mesh": -0.09, "parting_Ta1–Cl3_Å": 2.72, "bonded": "Ta to 2 N and 3 Ta; Cl to 1 Ta; Cl to 2 Ta"}, "top": {"eV_against_the_top_on_the_structures_mesh": 0.0, "parting_Ta1–Cl3_Å": 3.25, "bonded": "Ta to 2 N and 3 Ta; Cl to 1 Ta; Cl to 2 Ta"}, "after": {"eV_against_the_top_on_the_structures_mesh": -0.56, "parting_Ta1–Cl3_Å": 4.25, "bonded": "Ta to 2 N and 4 Ta; Cl to 1 Ta (×2)"}}, "at_the_top": {"bonds_to_the_slab_Å": {"Ta1–N(s)": [1.95, 2.15], "Ta1–Ta(s)": [2.93, 2.94, 3.0], "Cl2–Ta(s)": [2.49], "Cl3–Ta(s)": [2.47, 2.92]}, "own_bonds_Å": {"Ta1–Cl2": 2.46, "Ta1–Cl4": 2.33}, "bader_charge_e": -0.24, "bader_charges_e": {"Ta1": 1.61, "Cl2": -0.61, "Cl3": -0.65, "Cl4": -0.59}, "work_function_eV": {"clean": 4.28, "with_it": 4.94}, "d_band_centre_of_the_bonded_atoms_when_clean_eV": 0.9, "largest_move_of_a_slab_atom_Å": 0.14, "wavenumbers_cm-1": "76i 44 51 84 104 106 127 176 230 249 296 348", "structure_Å": "Ta1 0.00 0.00 1.11; Cl2 2.20 0.65 2.00; Cl3 -2.91 1.43 1.22; Cl4 -0.64 -0.55 3.28; Ta(s) -1.67 0.50 -1.26; Ta(s) 0.35 -2.15 -0.85; N(s) 0.39 1.09 -0.71; Ta(s) 2.52 0.44 -0.47; N(s) -1.26 -1.12 0.13; Ta(s) -2.91 3.19 -0.52"}}, "notes": ["No barrier was sought between the gas and its adsorbed state."], "doubts": ["Some of these results are doubtful; see the notes after them."], "notes_on_the_results": {"doubts": ["Each method takes the free molecule at its own lowest spin, with 0 unpaired electrons in rev-vdW-DF2, but 2 in RPBE. On the surface they all began from rev-vdW-DF2's spin, so one that favours another may bind it too weakly, by up to several tenths of an eV."]}, "run_times": ["a search for a fragment's poses with the learned potential PET-MAD (100 atoms): 507 s on 16 vCPUs (AMD EPYC).", "a search for a step's saddles with the learned potential PET-MAD (100 atoms): 486 s on 16 vCPUs (Intel Xeon).", "rev-vdW-DF2 search for a saddle and its ends in our DFT code, with the learned potential PET-MAD choosing the steps (100 atoms): 719 s on 16 vCPUs (AMD EPYC).", "rev-vdW-DF2 relaxation of a slab in our DFT code (96 atoms): 72 s on 16 vCPUs (AMD EPYC).", "rev-vdW-DF2 single point on a slab in our DFT code, with a search for lower electronic states, 3 runs (96 to 100 atoms): 51 to 1,028 s each on 16 vCPUs (AMD EPYC, Intel Xeon).", "r²SCAN+rVV10 single point on a slab in our DFT code, with a search for lower electronic states, 2 runs (96 to 100 atoms): 514 to 735 s each on 16 vCPUs (Intel Xeon).", "optB88-vdW single point on a slab in our DFT code, with a search for lower electronic states, 2 runs (96 to 100 atoms): 78 to 105 s each on 16 vCPUs (AMD EPYC).", "RPBE single point on a slab in our DFT code, with a search for lower electronic states, 2 runs (96 to 100 atoms): 89 to 153 s each on 16 vCPUs (AMD EPYC, Intel Xeon).", "searches for saddles and their ends with a learned potential, and not DFT (100 atoms): 23 s on one shared H100.", "rev-vdW-DF2 force constants of an adsorbate by finite differences in our DFT code (100 atoms): 763 s on 16 vCPUs (Intel Xeon)."]}